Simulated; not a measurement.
{"formula": "Cu2CdSnTeSe3", "space_group": "Cm", "property": "point defect", "of": {"defect": "Te vacancy"}, "method": {"name": "HSE06 supercell at one k-point, with the atoms held where r²SCAN+rVV10 left them after a search in PBEsol, and corrected for its size", "program": "VASP 6.6.1, with our DFT code for the band gap and the permittivities, and pydefect 0.10.1 for the correction", "known_error": "Seven anion vacancies' levels were 0.5 eV from measured ones on average; those tests had no host whose gap r²SCAN closes."}, "notes": ["Charges from +2 to 0 were calculated, in a supercell of 48 atoms whose images lie 11.0 Å apart. There, at one mean-value k-point, away from Γ, VASP relaxed six defect structures with PBEsol, and then, with r²SCAN+rVV10, the best at each charge that the defect held. A relaxation stops, often at its first step in the second functional, once it is predicted to gain under 4 meV more in the first or 8 meV in the second, and that gain is counted. One that runs out of steps may have up to 50 meV left. The size correction (after Kumagai and Oba) uses a static permittivity of 13.0 to 13.8 by axis, from our DFT code's perturbation theory with r²SCAN. That functional gives this crystal next to no gap, so the permittivity is a rough one, from a coarse k-mesh that avoids the points of high symmetry.", "The remaining notes are on the crystal's structure and ground state.", "r²SCAN+rVV10 puts Cu's and Ag's filled d levels too high, so such a compound's gap is typically 0.6 to 1.1 eV too narrow, and can close."], "caution": "Some of these results are doubtful; see the notes after them.", "structure": {"cell": {"a": 8.385, "b": 8.365, "c": 7.141, "beta": 125.45}, "sites": [["Cu", "4b", 0, 0.237, 0], ["Cd", "2a", 0.4948, 0, 0.4763], ["Sn", "2a", 0.98, 0, 0.4839], ["Te", "2a", 0.383, 0, 0.777], ["Se", "2a", 0.8825, 0, 0.7668], ["Se", "4b", 0.352, 0.257, 0.2074]], "relaxed_in": "r²SCAN+rVV10", "starting_structure": "a calculated one from the Open Quantum Materials Database"}, "values": {"host_band_gap_eV": 0.6, "stable_charges": [0], "further_charges_may_be_stable": true, "transition_levels": []}, "ground_state": {"method": "r²SCAN+rVV10", "program": "our DFT code", "energy_above_hull_meV_per_atom": 21, "magnetic_order": "none"}, "repeats": [{"of": "the study of a defect in HSE06", "report": ["Our DFT code repeated one HSE06 run for each charge that counts, on the structure that was picked from VASP's runs, with its own PAW files. Counting from the valence-band top, it has no level in the gap. VASP's values are in brackets. The gap, the step from the supercell's k-point to the true valence-band top and the permittivity weren't repeated. Our DFT code's orbitals weren't examined, so VASP's runs decide which states count.", "VASP finds no donor level, and the states that our DFT code repeated give none. VASP finds no acceptor level, and the states that our DFT code repeated give none."], "run_times": {"this_calculation": ["Our DFT code, HSE06 single point, 2 runs (1 k-point): 76 s (47 atoms) and 77 s (48 atoms) on 16 vCPUs (AMD EPYC).", "Our DFT code, r²SCAN+rVV10 single point with band energies (8 atoms, 100 k-points, bands at 26 k-points): 22 s on 4 vCPUs (AMD EPYC).", "Together these used 42 vCPU-minutes."]}}], "notes_on_the_results": {"notes": ["VASP then ran HSE06 on one of the defect's structures and on the perfect cell, with the atoms held. Those are the states that were stable in r²SCAN or might become so, and the hybrid hasn't tested any other charge. The valence-band top is the perfect cell's highest level, moved by r²SCAN's step from its k-point to the true top, and the gap of 0.6 eV is HSE06's by our DFT code. Spin–orbit coupling is left out, and may narrow that gap by up to a few tenths of an eV.", "The defect is neutral at every Fermi level, with no level found in the gap. No positive state was found to be stable in the gap. No negative state was found to be stable in the gap.", "Counting from the valence-band top, the study from r²SCAN+rVV10's energies, in the same gap, has no level in the gap.", "At a charge of 0, its 2 nearest Cu (at first 2.55 Å away) move about 0.45 Å outwards, its nearest Sn (at first 2.76 Å away) moves about 0.65 Å inwards, and its nearest Cd (at first 2.80 Å away) moves about 0.2 Å outwards.", "No run was made at a negative charge, since the search stops where PBEsol shows no level of the defect's own for more electrons, so such a state isn't ruled out.", "In r²SCAN+rVV10 the crystal's bands meet or nearly do, so its step to the valence-band top is rough."]}, "run_times": {"this_property": ["Our DFT code, r²SCAN single point (8 atoms, 48 k-points): 13 s on 4 vCPUs (AMD EPYC).", "Our DFT code, r²SCAN single point (8 atoms, 420 k-points): 29 s on 16 vCPUs (AMD EPYC).", "Our DFT code, r²SCAN single point with band energies (8 atoms, 245 k-points, bands at 334 k-points): 28 s on 16 vCPUs (AMD EPYC).", "Our DFT code, r²SCAN single point with band energies, 3 runs (8 atoms): from 28 s (100 k-points, bands at 4 k-points) to 79 s (245 k-points, bands at 5 k-points) on 4 vCPUs, summing to 2.7 min.", "Our DFT code, HSE06 single point with band energies, 2 runs (8 atoms, 75 k-points): 2.2 min (bands at 3 k-points) and 2.6 min (bands at 5 k-points) on 16 vCPUs (AMD EPYC).", "Our DFT code, HSE06 single point (8 atoms, 75 k-points): 1.7 min on 16 vCPUs (AMD EPYC).", "Our DFT code, r²SCAN DFPT permittivity and Born charges with their ground state (8 atoms, 45 k-points): 8.8 min on 4 vCPUs (Intel Xeon 6975P-C).", "Our DFT code, r²SCAN DFPT Γ-point phonons with their ground state (8 atoms, 45 k-points): 36 min on 4 vCPUs (AMD EPYC 9R45).", "pydefect, finite-size charge corrections, 3 runs: 2 s each on 4 vCPUs, summing to 6 s.", "Its runs, timed or not, include those on the perfect crystal, and the semilocal search for the defect's structures."]}}